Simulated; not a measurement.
{"material": "amorphous Ba₀.₈Ge₀.₂O₁.₂ on GaSb", "family": "amorphous insulators on silicon, germanium and other cubic channels", "design": {"channel": "GaSb", "host": "Ba", "guest": "Ge", "share": 0.2, "nitrogen": 0}, "what": "one cell of amorphous Ba₀.₈Ge₀.₂O₁.₂", "formula": "Ba36Ge9O54", "method": "Quenched from the melt with the learned potential PET-MAD, which also gave the vibrations, and relaxed with its cell in r²SCAN (our DFT code). The gap with vibrations is from one snapshot, so its difference from the gap at rest is noisy. A gap is at Γ. It passes over one filled level for every 20 anions, and up to as many empty ones that are spread over fewer than ten atoms. Our DFT code is version 0.2.0, and VASP is version 6.6.1, in our patched build r10. PET-MAD gives forces in two ways, as the gradient of its energy and by a quicker direct prediction, which needn't agree with it. This cell was quenched with the gradient, and the glasses in the method's own check against measurements with the direct forces. The optical permittivity is from r²SCAN in VASP.", "check_against_measurements": {"summary": "This method failed its check, against internal photoemission from one group on 12 channels and photoemission from seven groups on silicon. Between channels, a change in the insulator's conduction edge over the channel's valence edge was 0.68 eV off (root mean square), where 0.5 was allowed and predicting no change gives 0.70. A change of insulator was 0.69 eV off for electrons, against 0.64, and 0.87 for holes, against 0.92. Without silica, both were about twice as far off as predicting no change. Against internal photoemission, the conduction edges of insulators other than silica lay 0.5 eV too low on silicon, on average, and 0.5 eV too high on germanium. Barriers for holes were 0.7 eV too high on average, and Al₂O₃'s and HfO₂'s on silicon 0.9 to 2.3 eV too high. Nine of the alloy channels weren't compared, SiGe among them. The channel's gap, which the barrier for electrons subtracts, is unchecked, as are the density, the permittivity and the bonds.", "properties": {}}, "caveats": ["By our own rule, a cell is partly crystallised if its cations' strongest Bragg peak is over half a perfect crystal's. Glassy ones have 0.15 to 0.4 of it, and some lie between.", "The hybrid's gaps of these glasses can miss those of real films by about 2 eV either way. Silica's is 9.9 eV against a measured 8.9 (Afanas'ev and Stesmans, 2000)."], "quench_ps": 13.8, "partly_crystallised": false, "density_g_cm3": 5.056, "optical_permittivity_zz": 3.303, "gap_ev": {"r2scan": 2.859, "hse06": 3.746, "dielectric_dependent_pbe0": 4.905, "dielectric_dependent_pbe0_with_vibrations": 4.678}, "cations": {"Ba": {"anions_around": 5.389, "median_bond_angstrom": 2.709}, "Ge": {"anions_around": 4.0, "median_bond_angstrom": 1.77}}, "largest_force_left_ev_angstrom": 0.141, "structure_from_learned_potential": {"lattice_angstrom": [[12.859, 0.0, 0.0], [0.0, 12.859, 0.0], [0.0, 0.0, 12.859]], "sites_fractional": [["O", 0.4972, 0.29, 0.3275], ["Ba", 0.7675, 0.9424, 0.1557], ["Ba", 0.1012, 0.4489, 0.2527], ["Ba", 0.5995, 0.0031, 0.5619], ["Ge", 0.3778, 0.6005, 0.4736], ["O", 0.4991, 0.5755, 0.9026], ["Ge", 0.2851, 0.1355, 0.6336], ["Ba", 0.1921, 0.6631, 0.989], ["Ba", 0.321, 0.865, 0.5246], ["Ba", 0.4172, 0.4526, 0.2344], ["O", 0.9133, 0.8648, 0.792], ["O", 0.0532, 0.489, 0.6102], ["Ba", 0.8313, 0.8095, 0.6215], ["Ba", 0.9146, 0.1949, 0.24], ["O", 0.293, 0.505, 0.8909], ["O", 0.883, 0.2929, 0.555], ["O", 0.4762, 0.9225, 0.4332], ["O", 0.9227, 0.8256, 0.1528], ["Ba", 0.3844, 0.8976, 0.2433], ["O", 0.0015, 0.7059, 0.9189], ["Ba", 0.315, 0.1869, 0.3618], ["Ba", 0.4433, 0.183, 0.0748], ["O", 0.0638, 0.9369, 0.9311], ["O", 0.4052, 0.1693, 0.5741], ["O", 0.213, 0.8876, 0.3557], ["Ba", 0.6486, 0.4411, 0.9409], ["O", 0.2995, 0.6552, 0.573], ["Ba", 0.0202, 0.1396, 0.931], ["O", 0.7087, 0.4063, 0.4861], ["Ba", 0.0721, 0.3032, 0.6436], ["O", 0.5832, 0.5587, 0.2537], ["O", 0.3702, 0.5917, 0.0815], ["Ba", 0.5116, 0.2093, 0.7617], ["O", 0.6723, 0.207, 0.5803], ["Ge", 0.026, 0.8246, 0.8579], ["O", 0.3402, 0.4792, 0.4236], ["O", 0.1318, 0.8086, 0.7711], ["Ba", 0.0841, 0.9386, 0.1352], ["O", 0.6769, 0.2142, 0.9108], ["Ge", 0.535, 0.9611, 0.8778], ["O", 0.6237, 0.7766, 0.2], ["Ge", 0.1766, 0.2065, 0.1412], ["Ba", 0.9561, 0.5515, 0.7683], ["O", 0.0717, 0.5442, 0.0919], ["Ge", 0.4014, 0.5112, 0.9764], ["O", 0.772, 0.3223, 0.0797], ["Ba", 0.5288, 0.7404, 0.0137], ["O", 0.6284, 0.9248, 0.9728], ["O", 0.6484, 0.1446, 0.1317], ["Ba", 0.9036, 0.6569, 0.0904], ["O", 0.2218, 0.137, 0.0305], ["O", 0.0368, 0.3359, 0.8465], ["Ba", 0.2013, 0.7085, 0.2772], ["O", 0.0662, 0.275, 0.0939], ["O", 0.9261, 0.3953, 0.2765], ["O", 0.0458, 0.641, 0.3761], ["O", 0.9285, 0.1137, 0.7648], ["O", 0.6052, 0.9979, 0.7642], ["O", 0.697, 0.6096, 0.0677], ["Ba", 0.1008, 0.6774, 0.566], ["O", 0.4128, 0.0812, 0.2335], ["O", 0.2354, 0.819, 0.1073], ["O", 0.7847, 0.6378, 0.2761], ["O", 0.7943, 0.4561, 0.8128], ["O", 0.4419, 0.3857, 0.0126], ["Ba", 0.5006, 0.3606, 0.5116], ["Ba", 0.224, 0.3215, 0.9073], ["Ba", 0.2777, 0.9543, 0.8804], ["Ba", 0.9145, 0.4998, 0.4623], ["O", 0.8413, 0.1134, 0.0316], ["Ba", 0.5876, 0.1234, 0.3181], ["Ba", 0.8081, 0.2648, 0.7473], ["O", 0.2675, 0.2981, 0.1878], ["Ba", 0.5835, 0.7452, 0.4051], ["O", 0.5023, 0.5838, 0.5353], ["Ba", 0.7873, 0.9992, 0.8601], ["O", 0.3793, 0.6972, 0.3763], ["Ba", 0.6814, 0.5236, 0.6501], ["Ge", 0.7594, 0.2765, 0.4977], ["O", 0.2781, 0.0058, 0.6786], ["Ba", 0.0721, 0.0126, 0.4069], ["O", 0.4522, 0.0675, 0.9083], ["Ge", 0.7306, 0.1984, 0.0367], ["O", 0.8498, 0.6212, 0.614], ["O", 0.4497, 0.8542, 0.8659], ["O", 0.9177, 0.0007, 0.2856], ["O", 0.1327, 0.1305, 0.246], ["Ba", 0.9486, 0.4045, 0.0103], ["O", 0.7117, 0.8656, 0.4851], ["O", 0.1812, 0.1457, 0.542], ["O", 0.7594, 0.225, 0.3717], ["Ba", 0.403, 0.5526, 0.7258], ["Ba", 0.0583, 0.9869, 0.6777], ["Ba", 0.7256, 0.4069, 0.2687], ["O", 0.9997, 0.8683, 0.5339], ["Ge", 0.672, 0.6461, 0.1983], ["O", 0.2634, 0.2211, 0.7403], ["O", 0.5303, 0.4003, 0.7223], ["Ba", 0.8983, 0.7968, 0.3551]]}, "structure_after_r2scan": {"lattice_angstrom": [[12.861, -0.203, 0.517], [-0.203, 12.505, -0.347], [0.517, -0.347, 13.227]], "sites_fractional": [["O", 0.5225, 0.3285, 0.3038], ["Ba", 0.779, 0.9214, 0.2228], ["Ba", 0.1001, 0.4625, 0.2916], ["Ba", 0.6408, 0.0152, 0.5418], ["Ge", 0.3591, 0.6268, 0.4424], ["O", 0.5424, 0.5604, 0.8612], ["Ge", 0.256, 0.1462, 0.6165], ["Ba", 0.2159, 0.6487, 0.0154], ["Ba", 0.3461, 0.9011, 0.4989], ["Ba", 0.4146, 0.4578, 0.214], ["O", 0.9539, 0.8028, 0.7793], ["O", 0.0209, 0.4902, 0.6509], ["Ba", 0.7864, 0.8044, 0.6677], ["Ba", 0.905, 0.2144, 0.2657], ["O", 0.315, 0.5277, 0.8632], ["O", 0.8478, 0.2913, 0.5956], ["O", 0.5226, 0.9453, 0.4039], ["O", 0.8962, 0.902, 0.0777], ["Ba", 0.4052, 0.8836, 0.2189], ["O", 0.0368, 0.6992, 0.94], ["Ba", 0.2952, 0.157, 0.3366], ["Ba", 0.4352, 0.1677, 0.0357], ["O", 0.0854, 0.9329, 0.9027], ["O", 0.368, 0.1855, 0.5406], ["O", 0.2432, 0.9497, 0.3591], ["Ba", 0.6509, 0.4326, 0.9988], ["O", 0.2895, 0.6908, 0.5479], ["Ba", 0.025, 0.1512, 0.9277], ["O", 0.6869, 0.3902, 0.4971], ["Ba", 0.0315, 0.2928, 0.6771], ["O", 0.6024, 0.5498, 0.1988], ["O", 0.414, 0.5681, 0.0426], ["Ba", 0.4591, 0.2452, 0.7337], ["O", 0.6383, 0.2226, 0.6304], ["Ge", 0.0634, 0.799, 0.8531], ["O", 0.3073, 0.5081, 0.3877], ["O", 0.1784, 0.7735, 0.7747], ["Ba", 0.0993, 0.9499, 0.1117], ["O", 0.6278, 0.2243, 0.0195], ["Ge", 0.5584, 0.9471, 0.832], ["O", 0.6107, 0.7811, 0.1723], ["Ge", 0.1645, 0.2199, 0.1409], ["Ba", 0.915, 0.5533, 0.8033], ["O", 0.0793, 0.5672, 0.1371], ["Ge", 0.4292, 0.5006, 0.9217], ["O", 0.7881, 0.3223, 0.1296], ["Ba", 0.5566, 0.7326, 0.978], ["O", 0.6284, 0.9171, 0.9361], ["O", 0.7338, 0.1116, 0.1772], ["Ba", 0.9379, 0.7086, 0.1186], ["O", 0.2111, 0.1506, 0.0268], ["O", 0.0366, 0.3523, 0.8781], ["Ba", 0.1682, 0.7509, 0.3083], ["O", 0.0517, 0.2861, 0.1144], ["O", 0.913, 0.3917, 0.3283], ["O", 0.0425, 0.615, 0.4151], ["O", 0.9384, 0.1091, 0.7667], ["O", 0.6546, 0.9703, 0.7327], ["O", 0.7459, 0.6353, 0.0458], ["Ba", 0.0956, 0.6751, 0.5987], ["O", 0.4209, 0.0808, 0.2023], ["O", 0.2377, 0.8147, 0.1265], ["O", 0.771, 0.6848, 0.2617], ["O", 0.7682, 0.4064, 0.8458], ["O", 0.4423, 0.3612, 0.9323], ["Ba", 0.4607, 0.3873, 0.4904], ["Ba", 0.2244, 0.3445, 0.8911], ["Ba", 0.2971, 0.9399, 0.8324], ["Ba", 0.8958, 0.4827, 0.5138], ["O", 0.8331, 0.1485, 0.9798], ["Ba", 0.5736, 0.1373, 0.3053], ["Ba", 0.7658, 0.2001, 0.7932], ["O", 0.2611, 0.3043, 0.1916], ["Ba", 0.5908, 0.7506, 0.3898], ["O", 0.4808, 0.6021, 0.4899], ["Ba", 0.8299, 0.9435, 0.9197], ["O", 0.3755, 0.7259, 0.3511], ["Ba", 0.6595, 0.4701, 0.7021], ["Ge", 0.7325, 0.267, 0.5338], ["O", 0.2711, 0.016, 0.661], ["Ba", 0.0586, 0.0075, 0.406], ["O", 0.473, 0.0562, 0.8569], ["Ge", 0.7418, 0.1979, 0.0751], ["O", 0.8014, 0.611, 0.6586], ["O", 0.4739, 0.8309, 0.8118], ["O", 0.9921, 0.8606, 0.2741], ["O", 0.1152, 0.1323, 0.2375], ["Ba", 0.9513, 0.4244, 0.0425], ["O", 0.7307, 0.8404, 0.4961], ["O", 0.1428, 0.1409, 0.5495], ["O", 0.7434, 0.1707, 0.4302], ["Ba", 0.4004, 0.6222, 0.7033], ["Ba", 0.0574, 0.9726, 0.6812], ["Ba", 0.709, 0.4253, 0.3017], ["O", 0.0197, 0.8595, 0.5257], ["Ge", 0.6813, 0.6609, 0.167], ["O", 0.2379, 0.2291, 0.7292], ["O", 0.4635, 0.4307, 0.6763], ["Ba", 0.898, 0.7495, 0.4101]]}, "run_times": ["r²SCAN and HSE06 on the channel's crystal in our DFT code (8 atoms): 64 s on 16 vCPUs (AMD EPYC).", "melt and quench of the insulator on the channel with PET-MAD, 10 runs (243 atoms): 666 to 3,093 s each on 16 vCPUs (AMD EPYC, Intel Xeon).", "r²SCAN relaxation of the stack in our DFT code, 10 runs (243 atoms): 465 to 885 s each on 16 vCPUs (AMD EPYC, Intel Xeon).", "melt, quench and vibrations of the glass with PET-MAD, on its energy's gradient, 6 runs (99 atoms): 2,033 to 2,617 s each on 4 vCPUs (Intel Xeon).", "r²SCAN relaxation of the glass in our DFT code, 6 runs (99 atoms): 360 to 919 s each on 16 vCPUs (AMD EPYC, Intel Xeon).", "levels of the glass in our DFT code, once with HSE06 and twice with dielectric-dependent PBE0, 6 runs (99 atoms): 356 to 671 s each on 16 vCPUs (AMD EPYC, Intel Xeon)."]}